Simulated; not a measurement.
{"formula": "Ta3VRu2", "space_group": "Cmmm", "property": "Bader charges", "method": {"name": "r²SCAN, with Bader's analysis of the density", "program": "our DFT code", "known_error": "In our tests on over 100 crystals, our DFT code's and VASP's mean charges of an element differed by 0.01 e in the median, and by about 0.3 e at most, in perchlorates, where our DFT code's match a calculation with all the electrons."}, "notes": ["Sites are numbered by element in the order of the structure's list, and are given only where an element's atoms differ by 0.05 e or more.", "A Bader charge is not an oxidation state: in a salt it's usually smaller, and in an alloy it also counts how the atoms share the space.", "Our own script averages the atoms' charges, and gives any maximum of the density on a bond between two like atoms of a non-metal or metalloid to those atoms.", "Electrons between the atoms, as in an electride, count as an atom's unless the density has a maximum there.", "The values leave out spin–orbit coupling."], "structure": {"cell": {"a": 4.446, "b": 13.324, "c": 6.305}, "sites": [["Ta", "4k", 0, 0, 0.2451], ["Ta", "8n", 0, 0.3315, 0.2446], ["V", "4i", 0, 0.1658, 0], ["Ru", "2b", 0.5, 0, 0], ["Ru", "2c", 0.5, 0, 0.5], ["Ru", "4j", 0, 0.1656, 0.5]], "relaxed_in": "r²SCAN", "starting_structure": "a calculated one from the Alexandria database"}, "values": {"mean_charges_e": {"Ta": 0.77, "V": 0.35, "Ru": -1.33}, "charges_of_unlike_sites_e": {"Ta1": 0.91, "Ta2": 0.7, "Ru1": -1.53, "Ru2": -1.17, "Ru3": -1.31}, "mean_basin_volumes_Å3": {"Ta": 14.9, "V": 11.6, "Ru": 18.6}}, "ground_state": {"method": "r²SCAN", "program": "our DFT code", "energy_above_hull_meV_per_atom": 0, "magnetic_order": "none"}, "run_times": {"this_property": ["Our DFT code, r²SCAN single point with Bader charges (12 atoms, 480 k-points): 78 s on 4 vCPUs (AMD EPYC)."]}}